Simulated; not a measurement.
{"formula": "HgIn4P4S", "space_group": "R3m", "property": "surface energy and band edges", "of": {"face": "(1 0 -1 4)", "terminations": ["half a plane of HgP, with InP at 0.71 Å and InS at 1.42 Å beneath it as cut", "half a plane of HgP, with InP at 0.68 Å and InP at 1.37 Å beneath it as cut"]}, "method": {"name": "r²SCAN+rVV10 on a slab", "program": "dft"}, "notes": ["The cut leaves half of one plane on each side, and a face that ends in a whole plane can have very different values.", "The cut breaks 8.2 In–P (2.54 to 2.56 Å), 2.0 Hg–S (2.63 Å) and 0.7 Hg–P (2.46 Å) bonds per nm², for the two new faces together.", "The slab's two sides differ, so its energy and stress are their means, and any pair of numbers is in the order of the terminations.", "The slab is bare and stoichiometric. A learned potential (PET-OMat) chose its cut.", "The values leave out spin–orbit coupling.", "The remaining notes are on the crystal's structure and ground state.", "Without spin–orbit coupling, a narrow gap in r²SCAN+rVV10 of a compound of Sb, Te, Hg or Tl can be too wide as well as too narrow."], "caution": "Some of these results are doubtful; see the notes after them.", "values": {"mean_surface_energy_J_per_m2": null, "ionisation_energy_eV": null, "electron_affinity_eV": null}, "structure": {"cell": {"a": 4.158, "c": 51.099}, "sites": [["Hg", "3a", 0, 0, 0], ["In", "3a", 0, 0, 0.1974], ["In", "3a", 0, 0, 0.3976], ["In", "3a", 0, 0, 0.5969], ["In", "3a", 0, 0, 0.7975], ["P", "3a", 0, 0, 0.0481], ["P", "3a", 0, 0, 0.2474], ["P", "3a", 0, 0, 0.4477], ["P", "3a", 0, 0, 0.8475], ["S", "3a", 0, 0, 0.6455]], "relaxed_in": "r²SCAN+rVV10", "starting_structure": "a calculated one, made by putting other elements into a structure from the Materials Project or the Crystallography Open Database and relaxing it with the learned potential PET-OMat", "slab": {"atoms": 100, "thickness_A": 17.3, "surface_cell": {"a": 8.32, "b": 17.7, "gamma": 90.0}}}, "ground_state": {"method": "r²SCAN+rVV10", "program": "dft", "energy_above_hull_meV_per_atom": 26, "magnetic_order": "none"}, "notes_on_the_results": {"notes": ["As cut, the slab has an electric field inside, from a polar cut or from charge that passes between its sides, and it wasn't relaxed. Another termination of this face needn't have one. Such a field tilts a slab's levels, and makes its energy depend on its thickness. So its figures are unreliable, and none is given as a value."], "on_the_method": {"known_error": "None applies, since it gives no value."}}, "run_times": {"this_property": ["The learned potential PET-OMat, first guess at the structure, which DFT may not use (10 atoms): 15 s on 4 vCPUs (AMD EPYC).", "The learned potential PET-OMat, screening and relaxations of candidate slabs, 5 runs (at most 128 atoms): from 35 s (1 face) to 7.9 min (14 faces) on 16 vCPUs, summing to 13 min.", "r²SCAN+rVV10 relaxation in a fixed cell, 4 runs (cell with vacuum): from 65 s (50 atoms, 6 k-points, 5 steps) to 2.7 min (80 atoms, 6 k-points, 7 steps) on 16 vCPUs (AMD EPYC), summing to 7.5 min.", "r²SCAN+rVV10 single point, 30 runs: from 16 s (10 atoms, 119 k-points) to 14 min (100 atoms, 28 k-points, cell with vacuum) on 16 vCPUs (AMD EPYC), summing to 77 min.", "r²SCAN+rVV10 single point (10 atoms, 136 k-points): 42 s on 4 vCPUs (AMD EPYC).", "r²SCAN+rVV10 single point with band energies, 2 runs (80 atoms, cell with vacuum): 2.6 min (7 k-points, bands at 15 k-points) and 3.5 min (8 k-points, bands at 17 k-points) on 16 vCPUs (AMD EPYC).", "r²SCAN+rVV10 single point with band energies (10 atoms, 100 k-points, bands at 1 k-point): 13 s on 4 vCPUs (AMD EPYC).", "HSE06 single point with band energies (10 atoms, 100 k-points, bands at 1 k-point): 56 s on 16 vCPUs (AMD EPYC).", "HSE06 single point, 2 runs (50 atoms, cell with vacuum): 18 min (3 k-points) and 41 min (4 k-points) on 16 vCPUs (AMD EPYC).", "Together these used 44 vCPU-hours.", "These runs were for 9 cuts of its faces together."]}}